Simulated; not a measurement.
{"formula": "ZrAuSn2", "space_group": "P4/nmm", "property": "orbital make-up of the electronic states", "method": {"name": "r²SCAN, with Löwdin's projections of the states", "program": "our DFT code", "known_error": "In our tests on 61 crystals, our DFT code and VASP agreed within 0.05 eV on a centre and 1 point on a share nine times in ten, but another choice of orbitals often changes a share by 10 to 60% of itself, and typically moves a centre by 0.1 eV, or by 0.3 for an early metal's d and 0.7 for a metal's p."}, "notes": ["Our DFT code projects the states on free atoms' orbitals, made orthogonal by Löwdin's method, and our own script averages over energy, so counts and shares are approximate.", "A shell's centre is the mean energy of the middle 80% of its filled states, over all its element's atoms, and its marks are the means around their 10% and 90% points. Its count includes its share of the bonds, so a formally empty shell has one too.", "Energies are from the Fermi level, and states are counted down to −12 eV, or −17 for Zr 4d, Sn 5s and Sn 5p. A shell may have gaps between its marks, so its centre is a mean and needn't be a level. Weight in a distant band can pull a mark far out, and the centre too.", "Densities of states are of both spins, and are converged to about 5%, except beside narrow peaks and in dips. Those at the Fermi level are averaged over about 0.1 eV, so beside a steep edge they take in its tail.", "The rest of the states lies in shells that aren't named, such as most elements' outer s, or in no orbital, as between the atoms. Most metals' empty p shells aren't projected on, so their neighbours' counts and shares take in part of that weight.", "These states are calculated without spin–orbit coupling, which would split Au 5d and Sn 5p.", "The remaining notes are on the crystal's structure and ground state.", "r²SCAN puts grey tin, the reference for Sn, about 0.1 eV per atom too far below white tin, the metal (against the real difference in Mehl et al., arXiv:2010.07168). So a metal's formation energy can be about 0.1 eV too high for each Sn atom, as our fit to measured intermetallics also finds, with a wide scatter. That changes its energy above the hull only where elemental Sn is a competing phase."], "structure": {"origin_choice": 2, "cell": {"a": 4.225, "c": 9.636}, "sites": [["Zr", "2c", 0.25, 0.25, 0.2593], ["Au", "2a", 0.75, 0.25, 0], ["Sn", "2b", 0.75, 0.25, 0.5], ["Sn", "2c", 0.25, 0.25, 0.8023]], "relaxed_in": "r²SCAN", "starting_structure": "a calculated one from the Open Quantum Materials Database"}, "values": {"filled_shells": {"Zr 4d": {"electrons_per_atom": 3.2, "centre_eV": -2.1, "lower_mark_eV": -6.3, "upper_mark_eV": -0.3}, "Au 5d": {"electrons_per_atom": 9.7, "centre_eV": -4.95, "lower_mark_eV": -6.3, "upper_mark_eV": -3.1}, "Sn 5s": {"electrons_per_atom": 1.4, "centre_eV": -7.63, "lower_mark_eV": -10.1, "upper_mark_eV": -2.9}, "Sn 5p": {"electrons_per_atom": 2.8, "centre_eV": -3.34, "lower_mark_eV": -7.5, "upper_mark_eV": -0.9}}, "states_at_the_fermi_level_per_eV_per_atom": 0.46, "mean_states_per_eV_per_atom_in_ranges_from_the_fermi_level": {"−1.5 to 0 eV": 0.51, "−0.3 to 0 eV": 0.54, "0 to 0.3 eV": 0.36, "0 to 1.5 eV": 0.38}, "shares_at_the_fermi_level_percent": {"Zr 4d": 53, "Sn 5p": 29, "Au 5d": 6, "Sn 5s": 4, "the rest": 8}, "states_at_the_fermi_level_per_eV_per_atom_of_its_element": {"Zr 4d": 0.98, "Au 5d": 0.11, "Sn 5s": 0.034, "Sn 5p": 0.27}}, "ground_state": {"method": "r²SCAN", "program": "our DFT code", "energy_above_hull_meV_per_atom": 59, "magnetic_order": "none"}, "notes_on_the_results": {"notes": ["Within 1.5 eV of the Fermi level the density of states, per eV and atom and averaged over about 0.1 eV, is highest (0.71) at the upper end of that range. Within 1.5 eV of the Fermi level it is lowest (0.25) at +1.05 eV."]}, "run_times": {"this_property": ["Our DFT code, r²SCAN single point with density of states (8 atoms, 324 k-points, 1,792-point k-mesh for the density of states): 16 s on 16 vCPUs (AMD EPYC)."]}}